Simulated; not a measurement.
{"formula": "Ba2AgO2F", "space_group": "R-3m", "property": "lattice thermal conductivity", "of": {"temperature_K": 300}, "method": {"name": "the phonons' Boltzmann equation with three-phonon, four-phonon and isotope scattering, and wave-like tunnelling between branches, on forces from r²SCAN", "program": "The DFT code, phono3py 4.13 and FourPhonon 1.3, with our own scripts for the force constants", "known_error": "In our tests near 300 K, some in PBEsol, crystals that were too anharmonic for this method or had imaginary modes came out at 0.3 to 4 times the measured value."}, "notes": ["The crystal is taken as perfectly ordered, and any mixing of its elements on one kind of site, as in a solid solution, would usually lower the conductivity, and greatly if their masses differ widely.", "Wavevectors q are in the reciprocal axes of the conventional cell.", "The remaining notes are on the crystal's structure and ground state.", "r²SCAN puts Cu's and Ag's filled d levels too high, so such a compound's gap is typically 0.8 to 1.5 eV too narrow, and can close."], "caution": "Some of these results are doubtful; see the notes after them.", "structure": {"cell": {"a": 4.186, "c": 26.774}, "sites": [["Ag", "3a", 0, 0, 0], ["Ba", "6c", 0, 0, 0.2297], ["O", "6c", 0, 0, 0.0757], ["F", "3b", 0, 0, 0.5]], "relaxed_in": "r²SCAN", "starting_structure": "a calculated one from the Alexandria database"}, "values": {"conductivity_W_per_m_K": null}, "ground_state": {"method": "r²SCAN", "program": "dft", "energy_above_hull_meV_per_atom": 50, "magnetic_order": "none"}, "notes_on_the_results": {"notes": ["The conductivity isn't settled, since at 300 K the calculated widths of its phonons are on average 8.2% of their frequencies, and we trust this perturbation theory only up to 8%. The fitted force constants give no imaginary phonon.", "The solution itself came to 1.32 W/(m K), as a mean over directions. That and the figures below may be far off, and count as no values. In our tests, crystals that were too anharmonic mostly came out at 0.4 to 0.9 times their measured conductivities, but CuI at 4 times. The force constants were fitted to the forces in 124 randomly displaced supercells, with Born charges found by perturbation theory with r²SCAN.", "By direction, the solution came to 1.17 W/(m K) in the plane of a and b, and 1.62 along c.", "The heat capacity is 1.66 MJ/(m³ K). In displacements as large as classical thermal motion's, the cubic forces are 23% of the harmonic ones. The strongest bonds set that figure, which says little of a loosely held atom. Over all the modes, most of which carry little heat, the phonons' widths are on average 8.2% of their frequencies. Four-phonon collisions make 17% of the scattering of those that carry the heat.", "Half of the heat is carried by phonons below 46 cm⁻¹, and nine tenths below 341, in a spectrum that reaches 584 and whose widest gap runs from 396 to 476. Half is carried by free paths of over 4.0 nm, in modes that hold 4.9% of the heat capacity. Half is carried by phonons that are faster than 1.6 km/s, and half by those that live longer than 2.2 ps. These medians follow whichever modes still carry the heat, so more scattering can raise them.", "By frequency, in steps of 50 cm⁻¹ from zero, the shares of the heat are 53, 23, 6, 1, 1, 1, 6 and 6%, with 3% above 400. By branch, counted from the lowest at each wavevector, the first 6 carry 24, 17, 16, 7, 9 and 2%, and the other 12 together 26%.", "These are the 8 modes with the largest shares of the heat on this mesh of 2,025 wavevectors, each with its number of equivalent wavevectors, its frequency, speed and lifetime, and their joint share: branch 1 at q = (1/15, 0, 0), ×6, 9 cm⁻¹, 1.6 km/s, 62 ps, 2.5%; branch 3 at q = (1/15, 0, 0), ×6, 23 cm⁻¹, 3.6 km/s, 10 ps, 2.1%; branch 3 at q = (0, 1/15, 1/3), ×6, 26 cm⁻¹, 3.5 km/s, 11 ps, 1.7%; branch 2 at q = (0, 0, 1/3), ×2, 7 cm⁻¹, 1.6 km/s, 160 ps, 1.4%; branch 1 at q = (0, 0, 1/3), ×2, 7 cm⁻¹, 1.6 km/s, 160 ps, 1.4%; branch 3 at q = (0, 0, 1/3), ×2, 13 cm⁻¹, 3.1 km/s, 39 ps, 1.4%; branch 2 at q = (1/15, 0, 1/3), ×6, 12 cm⁻¹, 1.6 km/s, 42 ps, 1.4%; branch 1 at q = (1/15, 0, 2/3), ×6, 16 cm⁻¹, 1.6 km/s, 46 ps, 1.1%. The modes nearest Γ also stand for the longer waves that the mesh misses, so their shares, and those of the lowest frequencies, depend on the mesh. The four-phonon rates are sampled at random, so the lifetime and share of a mode that is scattered mostly that way can be far off.", "It would be 19% higher without four-phonon scattering, the same with one isotope of each element, and 1% lower by relaxation times, which treat every collision as resisting the flow. Tunnelling between modes gives 14% of it, or 0.18 W/(m K), which is left out of the shares of the heat above. Our own correction for the longest sound waves, which phono3py's mesh samples poorly, gives 5% of the conductivity. In grains of 100 nm, whose walls scatter every phonon, it is 1.18 W/(m K), or 89% as much. That includes 0.18 W/(m K) of tunnelling, which was calculated again with the walls' scattering added to the modes' widths. Of the heat in those grains, tunnelling aside, half is carried below 52 cm⁻¹ and nine tenths below 348, and the lowest three branches carry 52%. With tunnelling, the conductivity within such a grain is 1.06 W/(m K) along a, 1.06 along b and 1.43 along c. Tunnelling isn't calculated again for the mean values without four-phonon scattering and with one isotope of each element, but is held at 0.18 W/(m K).", "By the fitted force constants, the lowest optical mode at Γ is 46 cm⁻¹, moving the atoms mostly perpendicular to c, with 91% of its kinetic energy on Ba; and the lowest mode of the waves that double the cell, at q = (0, 1/2, 1), is 15 cm⁻¹, with 48% of its kinetic energy on Ba and 38% on Ag. Under 40 cm⁻¹ the fit can be off by tens of cm⁻¹, and can hide a weak instability. A mode can be low because its atoms are heavy, so these shares needn't show which atom is held most loosely.", "At 300 K its phonons are strongly damped. Heat then also shifts their frequencies, which is left out, and can change the value by a third or more.", "A separate calculation of its harmonic spectrum, by frozen waves, found no imaginary mode at its own wavevectors."]}, "run_times": {"this_property": ["Drawing of randomly displaced supercells: 1 s on 4 vCPUs (Intel Xeon).", "r²SCAN single point, 128 runs: from 7 s (18 atoms, 2×2×2 k-mesh) to 20 s (30 atoms, 2×2×2 k-mesh) on 4 vCPUs (AMD EPYC), summing to 27 min.", "r²SCAN DFPT permittivity and Born charges with their ground state (6 atoms, 100 k-points, further k-points of its own for the field's response): 12 s on 4 vCPUs (AMD EPYC).", "phono3py and FourPhonon, phonon Boltzmann transport with three-phonon scattering and randomly sampled four-phonon processes, after a fit of force constants to given forces (6 atoms, 2,025 three-phonon q-points): 5.1 min on 16 vCPUs (AMD EPYC).", "Together these used 3.2 vCPU-hours."]}}